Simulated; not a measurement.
{"formula": "Ba2AlSi", "space_group": "Amm2", "property": "magnetic ground state among collinear orders", "method": {"name": "r²SCAN", "program": "dft", "known_error": "On metals with no moment on V to Ni or in an f shell in our tests, it told rightly whether a magnet has a net moment or is an antiferromagnet in 4 of 7, gave moments to 7 of 18 that have no magnetic order, and made weak magnets' moments several times too large. Its competing phases and elements may have used any of our builds. Put on one zero, their energies agreed within 0.13 meV per atom in nine of ten, but about one magnetic run in fifty ended in another state."}, "notes": ["The moments are spins alone, and a site's is that within a sphere whose radius is about 0.4 of its atom's shortest bond.", "A label such as Ba1 counts that element's sites, in the structure's order."], "caution": "Some of these results are doubtful; see the notes after them.", "structure": {"cell": {"a": 4.329, "b": 5.08, "c": 12.651}, "sites": [["Ba", "2a", 0, 0, 0], ["Ba", "2b", 0.5, 0, 0.281], ["Al", "2a", 0, 0, 0.6924], ["Si", "2b", 0.5, 0, 0.5799]], "relaxed_in": "r²SCAN", "starting_structure": "a calculated one from the Alexandria database"}, "values": {"magnetic_order": "ferromagnetic", "kind_of_order_is_decided_in_this_method": false, "net_moment_μB_per_formula_unit": 0.76, "magnetisation_T": 0.064, "site_moments_μB": {"Ba1": 0.06, "Ba2": 0.11, "Al": 0.09}, "spin_polarisation_at_fermi_level_percent": -16, "list_of_orders": [{"order": "parallel spins", "energy_meV_per_magnetic_atom": 0}, {"order": "no moments", "energy_meV_per_magnetic_atom": 10.6}]}, "ground_state": {"method": "r²SCAN", "program": "dft", "energy_above_hull_meV_per_atom": 34}, "notes_on_the_results": {"notes": ["By their coarse meshes of k-points, the list's energies can be several meV off.", "The polarisation is averaged over about 0.1 eV, and is negative since it favours the minority spin.", "The magnetic order is undecided, since no order with opposed spins was tried. The values are for parallel spins. DFT often gives a metal weak moments that the real one lacks, so this one's may not be real.", "This is the lowest state found from two collinear starts. The list's distances and energies, per Ba or Al atom, are from rougher runs with fewer k-points, on the structure relaxed from parallel spins. With the two compared states relaxed and with the full k-points, the best other state lies 10.4 meV per Ba or Al atom higher."]}}